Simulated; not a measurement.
{"formula": "Tl3GaCr2Te6", "space_group": "C2/m", "property": "relaxed structure and formation energy", "method": {"name": "r²SCAN+rVV10", "program": "our DFT code"}, "notes": ["A learned potential took the relaxation's first steps, and DFT finished it. No distortion of lower symmetry was looked for, except any that an order of spins or orbitals brings, so the crystal may be unstable against one.", "The values with spin–orbit coupling rest on a further run, with no atom moved and the spins started along c. All the others leave it out. In our tests on six compounds, our DFT code and VASP differed by 0.01 eV per atom on average in the coupling's effect on the formation energy.", "The hull is built from a list of measured and predicted phases of these elements, in the same method. Most of those were relaxed by a learned potential and then loosely by DFT, which in a few left the potential's cell as it was.", "In our tests the cohesive energies of 22 transition metals missed by 0.4 eV per atom on average, and a compound carries its elements' errors in proportion.", "Without spin–orbit coupling, which lowers free atoms of Tl, Pb, Bi and Po, the cohesive energy is too high.", "The states at the Fermi level are averaged over about 0.1 eV.", "A label such as Tl1 counts that element's sites, in the structure's order.", "Our list of phases has no other structure of this formula, so none was compared.", "r²SCAN+rVV10 can give a metal moments that are too large, or that the real one lacks, and can choose the wrong order."], "caution": "Some of these results are doubtful; see the notes after them.", "values": {"formation_energy_eV_per_atom": -0.377, "energy_above_hull_meV_per_atom": 59, "cohesive_energy_eV_per_atom": 3.09, "band_gap_eV": 0.0, "states_at_fermi_level_per_eV_per_atom": 0.22, "unenhanced_sommerfeld_coefficient_mJ_per_K2_per_mol_of_atoms": 0.53, "density_g_per_cm3": 7.59, "volume_Å3_per_atom": 28.32, "magnetic_order": "ferromagnetic", "kind_of_order_is_decided_in_this_method": false, "net_moment_μB_per_formula_unit": 5.98, "formation_energy_with_spin_orbit_eV_per_atom": -0.348, "band_gap_with_spin_orbit_eV": 0.0, "states_at_fermi_level_with_spin_orbit_per_eV_per_atom": 0.24, "dimensions_of_bonding": 3, "is_polar": false, "nearest_neighbours_Å": {"Cr–Te": 2.77, "Ga–Te": 2.83, "Tl–Te": 3.35}, "neighbours": {"Tl1": "6 Te (2 at 3.35 and 4 at 3.38 Å)", "Tl2": "6 Te (2 at 3.35 and 4 at 3.38 Å)", "Ga": "6 Te (2 at 2.83 and 4 at 2.84 Å) [GaTe₆ octahedron, angles 85 to 95°]", "Cr": "6 Te (2 at 2.77 and 4 at 2.78 Å) [CrTe₆ octahedron, angles 84 to 94°]", "Te1": "2 Cr at 2.77 Å, 1 Ga at 2.83 Å and 3 Tl (1 at 3.35 and 2 at 3.38 Å)", "Te2": "2 Cr at 2.78 Å, 1 Ga at 2.84 Å and 3 Tl (1 at 3.35 and 2 at 3.38 Å)"}, "lowest_mixture_of_other_formulas": [{"formula": "TlCrTe2", "space_group": "P-3m1", "share_of_atoms": 0.667, "formation_energy_eV_per_atom": -0.432, "structure_is_from": "the Materials Project"}, {"formula": "TlGaTe2", "space_group": "I4/mcm", "share_of_atoms": 0.333, "formation_energy_eV_per_atom": -0.443, "structure_is_from": "the Materials Project"}], "energy_above_that_mixture_meV_per_atom": 59}, "structure": {"cell": {"a": 7.114, "b": 12.329, "c": 8.104, "beta": 107.03}, "sites": [["Tl", "2a", 0, 0, 0], ["Tl", "4g", 0, 0.3357, 0], ["Ga", "2d", 0, 0.5, 0.5], ["Cr", "4h", 0, 0.1669, 0.5], ["Te", "4i", 0.2226, 0, 0.6887], ["Te", "8j", 0.2343, 0.3299, 0.692]], "relaxed_in": "r²SCAN+rVV10", "before_relaxation": {"source": "a calculated one from the Alexandria database", "space_group": "C2/m", "cell": {"a": 7.198, "b": 12.475, "c": 8.136, "beta": 107.19}, "sites": [["Tl", "2a", 0, 0, 0], ["Tl", "4g", 0, 0.338, 0], ["Ga", "2d", 0, 0.5, 0.5], ["Cr", "4h", 0, 0.1671, 0.5], ["Te", "4i", 0.2151, 0, 0.684], ["Te", "8j", 0.2367, 0.3267, 0.6894]]}}, "notes_on_the_results": {"notes": ["Another state ties with parallel spins, which are shown by convention.", "Through its 6 Te, each Tl shares edges with 6 Tl, 2 Ga and 4 Cr, and corners with 2 Ga and 4 Cr. Through its 6 Te, Ga shares edges with 6 Tl and 6 Cr, and corners with 6 Tl. Through its 6 Te, Cr shares edges with 6 Tl, 3 Ga and 3 Cr, and corners with 6 Tl.", "The formation energy is relative to hcp Tl, α-Ga, antiferromagnetic bcc Cr and trigonal Te.", "The magnetic order is undecided, since the lowest states are too close to rank with confidence."], "on_the_method": {"known_error": "On compounds with a large volume per atom in our tests, it missed measured formation enthalpies by 0.06 eV per atom and volumes by 1.7% on average. Its competing phases and elements may have used any of our builds. Put on one zero, their energies agreed within 0.13 meV per atom in nine of ten, but about one magnetic run in fifty ended in another state."}}, "run_times": {"relaxation_and_ground_state": ["The learned potential PET-OMat, first guess at the structure, which DFT may not use (12 atoms): 7 s on 4 vCPUs (Intel Xeon).", "Our DFT code, r²SCAN+rVV10 single point (12 atoms, 30 k-points, spin-polarised): 34 s on 4 vCPUs (Intel Xeon).", "Our DFT code, r²SCAN+rVV10 single point, 13 runs (spin-polarised, light settings): from 15 s (24 atoms, 80 k-points) to 70 s (24 atoms, 90 k-points) on 16 vCPUs, summing to 7.2 min.", "Our DFT code, r²SCAN+rVV10 relaxation, 3 runs (spin-polarised): from 44 s (12 atoms, 108 k-points, 6 steps) to 2.8 min (24 atoms, 147 k-points, 5 steps) on 16 vCPUs (Intel Xeon), summing to 4.8 min.", "Our DFT code, r²SCAN+rVV10 single point with band energies (12 atoms, 294 k-points, bands at 215 k-points, spin-polarised): 68 s on 16 vCPUs (Intel Xeon).", "Our DFT code, r²SCAN+rVV10 single point with density of states (12 atoms, 4×4×4 k-mesh, 8×8×8 k-mesh for the density of states, spin-polarised): 23 s on 16 vCPUs (Intel Xeon).", "Our DFT code, r²SCAN+rVV10+SOC single point with density of states (12 atoms, 4×4×4 k-mesh, 8×8×8 k-mesh for the density of states): 83 s on 16 vCPUs (Intel Xeon).", "Together these used 4.0 vCPU-hours."]}}